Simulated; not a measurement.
{"material": "amorphous SiO₂/largely crystalline HfO₂ with an oxide layer of 75% Pb and 25% Sr", "family": "dipole layers between amorphous silica and largely crystalline hafnia", "design": {"dopant": "Pb", "codopant": "Sr", "share": 25}, "added_cations_1e14_per_cm2": {"Pb": 5.44, "Sr": 1.81}, "method": "Learned potentials made this structure. NEP89 quenched the two films, and PET-MAD relaxed them, and then, with every mass set to 25 u, melted the middle of the stack at 5000 K, held it at 3200 K for 4.5 ps, cooled it to 1400 K in 9 ps and then to 100 K, and relaxed it. r²SCAN at 500 eV (PAW, Γ point, dipole correction) then relaxed it for up to 12 steps, towards 0.12 eV/Å. Atoms tagged 0 stayed where the potentials put them, and those tagged 2 moved as one body. The undoped stacks' and crystalline oxides' values were calculated beforehand in the DFT code, with the same PAW files. A threshold shift is the vacuum step of a blank, which is the same stack with a layer of HfO₂, less this stack's.", "check_against_measurements": "This method missed its check: for six elements, differences between mean shifts were 0.32 V off, where 0.25 was allowed and predicting no change gives 0.44. That supports a large change's direction, and not its size. The other quantities are unchecked. No measured shift was compared for Pb. Measured with Sr alone, in other stacks: the most negative of five caps of unknown dose (Kirsch et al., Applied Physics Letters, 2008), whose shifts were 0.25 to 0.6 V in size (Sivasubramani et al., VLSI Symposium 2007).", "limits": "There is no silicon channel, gate metal or fixed charge, and the layer was put at the interface by hand. The potentials have no explicit long-range electrostatics. PET-MAD's energies favour large dipoles more than r²SCAN's do, so it probably exaggerates differences between layers. The slab's free faces can set its gap. The melt's height is fixed by an assumed volume for each oxide, which the added thickness mostly repeats.", "note": "This is one small glass. Its step scatters from glass to glass by 0.6 to 1.2 V, depending on the layer, so only the mean of many is a prediction. A state's shares are as the DFT code divides it among the atoms, and another division would give other shares.", "zero_of_the_shifts": "The blank only adds HfO₂ to HfO₂, which should shift nothing, yet its vacuum step lies 0.26 ± 0.05 V from that of the stack with no layer, for an unknown cause. So the zero of these shifts is unsure by about that much, and those from the blank were mostly more negative than the measured ones.", "threshold_shift_of_all_cells_V": {"mean": -1.01, "standard_error": 0.082, "cells": 128, "mean_from_the_stack_with_no_layer": -0.745}, "r2SCAN": {"vacuum_step_hafnia_less_silica_eV": -0.244, "slab_gap_eV": 3.287, "highest_filled_state_shares": {"Si": 0.0, "O": 0.76, "Hf": 0.04, "Pb": 0.2, "Sr": 0.0}, "lowest_empty_state_shares": {"Si": 0.0, "O": 0.38, "Hf": 0.06, "Pb": 0.54, "Sr": 0.02}, "threshold_shift_V": -1.848, "largest_force_left_eV_per_angstrom": 0.05, "dopants": {"Pb": {"effective_coordination_number": 3.12, "oxygen_bond_angstrom": 2.309, "share_of_its_oxygens_on_Si": 0.39, "share_of_its_oxygens_on_Hf": 0.72}, "Sr": {"effective_coordination_number": 5.36, "oxygen_bond_angstrom": 2.546, "share_of_its_oxygens_on_Si": 0.67, "share_of_its_oxygens_on_Hf": 0.58}}, "Si_O_Si_bridges": 43, "oxygens_on_one_Si": 10, "O_O_bonds": 0}, "structure_from_the_learned_potentials": {"cell_angstrom": [10.5, 10.5, 29.0], "elements": "Si O Si Si Si O O O O Si O O Si O O O O O Si O O Si O O Si Si O Si O Si O O O O Si O O Si O Si O O O Si Si O Si Si Si O Si O O O Si O O O O O O O O Si O O O O O Si O O O Hf Hf Hf Hf Hf Hf O Hf O Hf O O O O O Hf Hf O O O O Hf O O O Hf O O O O O Hf O O O O Hf Hf Hf Hf O O O O O O O O Hf O Hf O O O Hf O O O O Hf O O O O Hf O Hf O O Hf O O Pb Pb Pb Pb O Pb O O O Pb Sr O O Sr O", "tags": "1111011000111011111000110010011000100100011110010011110001100100001101111212212111112121222112222111121212112122121122111121122111221122222212221111111111111111", "positions_angstrom": [[8.164, 8.744, 11.993], [6.604, 8.84, 12.385], [5.627, 6.562, 10.745], [2.32, 7.321, 9.363], [8.864, 7.868, 6.166], [10.214, 2.057, 11.747], [1.906, 6.115, 10.408], [5.533, 2.681, 6.504], [7.373, 4.471, 5.864], [2.384, 2.802, 8.719], [8.294, 9.034, 19.852], [9.204, 3.709, 10.069], [5.116, 4.876, 12.843], [10.433, 10.126, 8.395], [4.564, 10.019, 10.311], [8.778, 1.17, 9.628], [8.559, 8.526, 10.362], [3.31, 1.692, 9.442], [7.934, 7.507, 9.242], [9.747, 3.645, 5.215], [7.304, 3.575, 8.308], [9.928, 2.061, 5.595], [6.211, 5.898, 12.128], [8.664, 10.165, 12.671], [4.35, 5.27, 8.624], [6.373, 3.944, 7.014], [2.374, 8.652, 10.364], [0.784, 9.171, 7.382], [3.167, 4.187, 8.504], [2.046, 5.6, 12.003], [1.414, 4.087, 12.081], [6.188, 0.344, 5.485], [8.029, 0.079, 7.33], [1.421, 7.861, 8.068], [1.231, 2.599, 11.434], [2.064, 2.247, 7.256], [4.922, 0.519, 7.838], [6.028, 2.196, 11.522], [10.311, 8.581, 6.245], [8.949, 4.845, 5.996], [3.718, 6.763, 8.703], [3.431, 9.243, 12.746], [9.064, 7.655, 12.786], [8.553, 4.511, 8.858], [4.65, 0.836, 9.383], [1.906, 10.106, 6.699], [2.13, 1.106, 6.123], [8.945, 2.279, 10.782], [5.07, 1.144, 6.338], [5.334, 5.141, 7.355], [3.573, 9.187, 14.424], [4.411, 7.473, 11.219], [5.814, 1.781, 9.985], [8.345, 5.962, 9.557], [7.746, 10.481, 5.725], [3.649, 1.097, 5.539], [9.071, 6.394, 5.491], [5.201, 5.175, 9.983], [5.133, 3.45, 12.019], [9.815, 1.931, 7.224], [0.899, 1.515, 5.124], [4.643, 10.421, 14.773], [9.45, 4.824, 7.553], [9.256, 0.728, 8.163], [8.181, 7.773, 7.651], [7.981, 8.925, 5.285], [3.578, 5.4, 12.606], [7.614, 2.452, 11.68], [8.751, 1.072, 5.008], [3.783, 8.935, 11.19], [6.374, 7.487, 9.654], [1.203, 2.87, 9.804], [10.473, 9.062, 17.921], [7.009, 9.183, 23.563], [5.422, 9.41, 16.683], [8.759, 6.598, 22.464], [5.256, 1.347, 22.462], [3.398, 5.363, 19.767], [5.256, 6.596, 22.466], [8.566, 6.373, 20.339], [7.059, 4.579, 19.95], [5.208, 1.151, 20.349], [7.23, 3.406, 15.466], [1.728, 6.506, 20.357], [1.755, 10.478, 23.933], [0.315, 1.462, 18.64], [0.012, 5.19, 21.985], [3.43, 6.057, 17.98], [0.008, 9.185, 23.564], [1.756, 6.597, 22.469], [0.004, 10.439, 21.98], [1.766, 10.028, 19.996], [7.144, 5.639, 18.288], [3.505, 10.434, 21.978], [0.008, 3.933, 23.566], [7.008, 2.46, 22.174], [1.755, 2.783, 23.99], [3.334, 1.534, 18.59], [6.89, 7.599, 19.522], [3.663, 9.259, 17.846], [5.434, 6.369, 20.347], [8.758, 8.034, 23.991], [8.428, 0.404, 18.11], [5.256, 10.475, 23.935], [7.028, 0.169, 19.759], [0.008, 7.716, 22.174], [8.268, 5.092, 14.982], [4.964, 3.992, 19.594], [8.755, 10.476, 23.939], [3.706, 10.255, 19.632], [8.758, 1.348, 22.464], [3.508, 9.183, 23.562], [6.838, 10.482, 13.708], [1.757, 8.037, 23.993], [5.823, 0.453, 17.913], [5.53, 4.562, 14.347], [7.009, 10.433, 21.978], [3.506, 7.709, 22.177], [7.338, 1.794, 14.409], [5.59, 9.132, 19.93], [10.432, 5.672, 17.889], [5.174, 2.365, 18.419], [0.007, 2.467, 22.171], [10.293, 10.154, 19.588], [5.644, 3.326, 16.732], [7.008, 7.71, 22.175], [8.754, 5.225, 23.936], [0.077, 5.354, 19.79], [8.829, 1.089, 20.406], [1.761, 4.077, 19.488], [5.257, 2.783, 23.988], [3.503, 5.182, 21.982], [8.994, 2.347, 18.568], [7.046, 2.584, 19.206], [7.005, 5.184, 21.98], [3.506, 2.46, 22.175], [5.255, 5.224, 23.938], [3.506, 3.932, 23.566], [8.759, 2.784, 23.992], [1.754, 1.349, 22.46], [8.689, 2.944, 16.735], [5.258, 8.034, 23.989], [7.007, 3.931, 23.564], [1.757, 5.226, 23.945], [2.239, 1.544, 12.091], [8.793, 6.522, 16.757], [9.298, 5.487, 12.901], [9.312, 10.214, 16.269], [3.687, 1.968, 13.731], [1.138, 6.554, 12.905], [1.779, 2.797, 17.652], [2.043, 9.379, 14.867], [7.13, 9.608, 15.482], [5.473, 1.042, 12.514], [1.957, 7.898, 17.126], [0.731, 9.0, 12.808], [4.33, 8.03, 15.302], [9.082, 3.915, 19.844], [5.206, 5.921, 16.484], [6.382, 7.958, 17.579]]}, "structure_after_r2SCAN": {"cell_angstrom": [10.5, 10.5, 29.0], "elements": "Si O Si Si Si O O O O Si O O Si O O O O O Si O O Si O O Si Si O Si O Si O O O O Si O O Si O Si O O O Si Si O Si Si Si O Si O O O Si O O O O O O O O Si O O O O O Si O O O Hf Hf Hf Hf Hf Hf O Hf O Hf O O O O O Hf Hf O O O O Hf O O O Hf O O O O O Hf O O O O Hf Hf Hf Hf O O O O O O O O Hf O Hf O O O Hf O O O O Hf O O O O Hf O Hf O O Hf O O Pb Pb Pb Pb O Pb O O O Pb Sr O O Sr O", "tags": "1111011000111011111000110010011000100100011110010011110001100100001101111212212111112121222112222111121212112122121122111121122111221122222212221111111111111111", "positions_angstrom": [[8.188, 8.808, 11.927], [6.624, 8.899, 12.29], [5.635, 6.611, 10.707], [2.326, 7.335, 9.352], [8.864, 7.868, 6.166], [10.212, 2.11, 11.758], [1.886, 6.147, 10.392], [5.533, 2.681, 6.504], [7.373, 4.471, 5.864], [2.384, 2.802, 8.719], [8.339, 9.15, 19.646], [9.239, 3.716, 10.036], [5.12, 4.935, 12.771], [10.433, 10.126, 8.395], [4.608, 10.031, 10.269], [8.796, 1.18, 9.629], [8.594, 8.534, 10.311], [3.295, 1.679, 9.441], [7.935, 7.514, 9.23], [9.747, 3.645, 5.215], [7.304, 3.575, 8.308], [9.928, 2.061, 5.595], [6.231, 5.957, 12.08], [8.679, 10.261, 12.531], [4.35, 5.27, 8.624], [6.373, 3.944, 7.014], [2.397, 8.692, 10.307], [0.784, 9.171, 7.382], [3.167, 4.187, 8.504], [2.04, 5.655, 11.992], [1.403, 4.146, 12.075], [6.188, 0.344, 5.485], [8.029, 0.079, 7.33], [1.421, 7.861, 8.068], [1.227, 2.655, 11.444], [2.064, 2.247, 7.256], [4.922, 0.519, 7.838], [6.017, 2.261, 11.465], [10.311, 8.581, 6.245], [8.949, 4.845, 5.996], [3.718, 6.763, 8.703], [3.426, 9.312, 12.669], [9.088, 7.753, 12.758], [8.55, 4.517, 8.856], [4.655, 0.86, 9.373], [1.906, 10.106, 6.699], [2.13, 1.106, 6.123], [8.957, 2.304, 10.774], [5.07, 1.144, 6.338], [5.334, 5.141, 7.355], [3.569, 9.26, 14.337], [4.407, 7.503, 11.181], [5.804, 1.841, 9.927], [8.315, 5.963, 9.551], [7.746, 10.481, 5.725], [3.649, 1.097, 5.539], [9.071, 6.394, 5.491], [5.225, 5.21, 9.962], [5.126, 3.519, 11.936], [9.815, 1.931, 7.224], [0.899, 1.515, 5.124], [4.617, 10.511, 14.684], [9.45, 4.824, 7.553], [9.256, 0.728, 8.163], [8.181, 7.773, 7.651], [7.981, 8.925, 5.285], [3.581, 5.453, 12.56], [7.602, 2.514, 11.619], [8.751, 1.072, 5.008], [3.799, 8.968, 11.141], [6.372, 7.532, 9.61], [1.211, 2.893, 9.806], [10.507, 9.171, 17.749], [7.047, 9.298, 23.346], [5.445, 9.497, 16.553], [8.797, 6.714, 22.247], [5.294, 1.462, 22.245], [3.428, 5.46, 19.57], [5.294, 6.711, 22.248], [8.607, 6.478, 20.121], [7.108, 4.677, 19.742], [5.243, 1.269, 20.139], [7.283, 3.498, 15.322], [1.766, 6.624, 20.131], [1.793, 10.593, 23.716], [0.345, 1.56, 18.423], [0.05, 5.305, 21.768], [3.443, 6.111, 17.77], [0.046, 9.3, 23.347], [1.794, 6.712, 22.252], [0.042, 10.554, 21.763], [1.802, 10.157, 19.794], [7.206, 5.718, 18.07], [3.543, 10.55, 21.761], [0.046, 4.048, 23.349], [7.046, 2.575, 21.957], [1.793, 2.899, 23.772], [3.364, 1.63, 18.381], [6.934, 7.706, 19.338], [3.693, 9.325, 17.694], [5.47, 6.478, 20.126], [8.796, 8.149, 23.774], [8.448, 0.521, 17.888], [5.294, 10.59, 23.718], [7.072, 0.277, 19.558], [0.046, 7.831, 21.957], [8.275, 5.214, 14.828], [4.996, 4.099, 19.395], [8.793, 10.591, 23.722], [3.743, 10.362, 19.451], [8.796, 1.463, 22.247], [3.546, 9.298, 23.345], [6.865, 10.568, 13.594], [1.795, 8.152, 23.776], [5.843, 0.554, 17.728], [5.557, 4.607, 14.255], [7.047, 10.548, 21.761], [3.544, 7.824, 21.96], [7.332, 1.888, 14.266], [5.636, 9.242, 19.728], [10.464, 5.811, 17.688], [5.204, 2.47, 18.249], [0.045, 2.582, 21.954], [10.333, 10.265, 19.418], [5.705, 3.409, 16.568], [7.046, 7.825, 21.958], [8.792, 5.34, 23.719], [0.106, 5.474, 19.586], [8.88, 1.206, 20.188], [1.784, 4.178, 19.302], [5.295, 2.898, 23.771], [3.541, 5.298, 21.765], [9.03, 2.453, 18.358], [7.089, 2.684, 18.998], [7.043, 5.299, 21.763], [3.544, 2.575, 21.958], [5.293, 5.34, 23.721], [3.544, 4.047, 23.349], [8.797, 2.899, 23.774], [1.792, 1.464, 22.243], [8.79, 3.052, 16.517], [5.296, 8.15, 23.772], [7.045, 4.046, 23.347], [1.795, 5.342, 23.728], [2.232, 1.603, 12.104], [8.824, 6.676, 16.566], [9.29, 5.577, 12.803], [9.398, 10.304, 16.099], [3.712, 2.048, 13.725], [1.151, 6.63, 12.882], [1.805, 2.907, 17.476], [2.043, 9.459, 14.779], [7.144, 9.707, 15.336], [5.447, 1.103, 12.435], [1.968, 7.962, 16.985], [0.734, 9.104, 12.751], [4.349, 8.096, 15.16], [9.134, 4.02, 19.622], [5.257, 6.007, 16.336], [6.426, 8.037, 17.396]]}, "run_times": ["melt and quench of 2 cells with the learned potential PET-MAD, 64 runs (160 atoms): 2,044 to 4,398 s each on 4 vCPUs (AMD EPYC, Intel Xeon).", "r²SCAN relaxation, 128 runs (160 atoms): 132 to 1,260 s each on 16 vCPUs (AMD EPYC, Intel Xeon).", "HSE06 single point, 4 runs (160 atoms): 402 to 963 s each on 16 vCPUs (AMD EPYC, Intel Xeon)."]}